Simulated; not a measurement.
{"formula": "SrCaSi", "space_group": "Pnma", "property": "point defect", "of": {"defect": "interstitial H"}, "method": {"name": "DD-RSH-CAM supercell at one k-point, with the atoms held where r²SCAN left them after a search in PBEsol, and corrected for its size", "program": "VASP 6.6.1, with our DFT code for the band gap and the permittivities, and pydefect 0.10.1 for the correction", "known_error": "Hydrogen's levels were 0.13 eV from measured ones on average in eight semiconductors."}, "notes": ["Charges from +1 to −1 were calculated, in a supercell of 48 atoms whose images lie 12.2 Å apart. There, at one mean-value k-point, away from Γ, VASP relaxed eleven defect structures with PBEsol, and then, with r²SCAN, the best at each charge that the defect held. A relaxation stops, often at its first step in the second functional, once it is predicted to gain under 4 meV more in the first or 8 meV in the second, and that gain is counted. One that runs out of steps may have up to 50 meV left. The size correction (after Kumagai and Oba) uses a static permittivity of 23 to 26 by axis.", "Only its likeliest places were calculated, so a lower one may have been missed. Only the nearest neighbours are listed, so longer bonds may be left out."], "caution": "Some of these results are doubtful; see the notes after them.", "values": {"host_band_gap_eV": 0.81}, "structure": {"cell": {"a": 8.098, "b": 4.933, "c": 9.097}, "sites": [["Sr", "4c", 0.0222, 0.25, 0.1794], ["Ca", "4c", 0.1475, 0.25, 0.5744], ["Si", "4c", 0.2681, 0.25, 0.895]], "relaxed_in": "r²SCAN", "starting_structure": "a measured one from the Crystallography Open Database"}, "ground_state": {"method": "r²SCAN", "program": "our DFT code", "energy_above_hull_meV_per_atom": 0, "magnetic_order": "none"}, "notes_on_the_results": {"notes": ["VASP then ran DD-RSH-CAM on three of the defect's structures and on the perfect cell, with the atoms held. Those are the states that were stable in r²SCAN or might become so, and the hybrid hasn't tested any other charge. The valence-band top is the perfect cell's highest level, moved by r²SCAN's step from its k-point to the true top, and the gap of 0.8 eV is DD-RSH-CAM's by our DFT code. DD-RSH-CAM's share of exact exchange falls from 100% at short range to 8% at long range, which is the inverse of the crystal's electronic permittivity, and is half way between at 0.4 Å.", "As the Fermi level rises through the gap, the defect's charge seems to go from +1 to −1. (+1/−1) isn't settled: at a charge of 0, not every starting structure settled in the search for a distortion that traps its electron. Whatever that state's energy, the charges +1 and −1 cross 0.47 eV above the valence-band top and 0.33 eV below the conduction-band bottom, so the donor level is at least that deep. The charge of −1 may not be stable at all, since the state at a charge of 0 may lie lower.", "Counting from the valence-band top, the study from r²SCAN's energies, in HSE06's gap of 0.9 eV, has (+1/−1) unsettled at 0.46 eV.", "At a charge of +1, it has 1 Si at 1.58 Å. At a charge of −1, it has 1 Ca at 2.14 Å and 3 Sr at 2.33 to 2.44 Å.", "Not every starting structure settled in the search for a distortion that traps an electron at a charge of +1, so a lower state at a charge of 0 may have been missed.", "These further numbers aren't settled. By DD-RSH-CAM's own states, at +1, 0 and −1, (+1/0) lies 0.14 eV inside the conduction band.", "The remaining notes are on the crystal's structure and ground state.", "At its size, the gap in r²SCAN is typically 20 to 40% too narrow, by our tests, and can be under half the real one."]}, "run_times": {"this_property": ["Our DFT code, r²SCAN DFPT permittivity and Born charges with their ground state (12 atoms, 108 k-points, 500-point k-mesh for the density and further k-points of its own for the field's response): 1.8 min on 16 vCPUs (AMD EPYC).", "Our DFT code, RPA@r²SCAN dielectric matrix at one q-point with its ground state (12 atoms, 2 k-points, 1,516 empty bands, 150 eV screening cutoff): 58 s on 16 vCPUs (AMD EPYC).", "Our DFT code, DD-RSH-CAM single point (12 atoms, 54 k-points): 2.1 min on 16 vCPUs (AMD EPYC).", "Our DFT code, DD-RSH-CAM's screened stand-in single point with band energies (12 atoms, 54 k-points, bands at 3 k-points): 2.8 min on 16 vCPUs (AMD EPYC).", "Our DFT code, r²SCAN single point (12 atoms, 45 k-points): 8 s on 4 vCPUs (AMD EPYC).", "Our DFT code, HSE06 single point with band energies (12 atoms, 54 k-points, bands at 3 k-points): 2.5 min on 16 vCPUs (AMD EPYC).", "Our DFT code, r²SCAN single point with band energies (12 atoms, 54 k-points, bands at 4 k-points): 9 s on 4 vCPUs (AMD EPYC).", "Our DFT code, r²SCAN DFPT Γ-point phonons, permittivity and Born charges with their ground state (12 atoms, 108 k-points, 500-point k-mesh for the density and further k-points of its own for the field's response): 2.3 min on 16 vCPUs (AMD EPYC).", "pydefect, finite-size charge corrections, 13 runs: 1 to 3 s each on 4 vCPUs (AMD EPYC), summing to 27 s.", "Its runs, timed or not, include those on the perfect crystal, and the semilocal search for the defect's structures."]}}